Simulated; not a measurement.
{"series": "H in the O vacancy → the vacancy + H on a nearby anion, in a cell of charge +1, at the vacancy that O79 leaves in a stack of amorphous Al₂O₃ on amorphous InGa₃Zn₂O₈, and in stacks made from the same glass, by the channel's share of In among In and Ga", "what_changes": "the channel's share of In among In and Ga, and with it the glass's own bonds and built-in field, as it rearranged when its cations were replaced. So a change between members is partly an accident of this small cell, and needn't have the sign of the mean over a film", "about": "These values are gathered from the members' own records, and the series may have further members that aren't given here. A pair of members is compared in the methods that have both. The methods disagree on it if two put it in opposite orders, each by more than any stated margin, and it's otherwise too close to tell if one is within that margin. Signs are counted likewise. A percentage is null where the mean size is within the margin. Agreement between methods doesn't show that they're right.", "quantities": [{"quantity": "the barrier from the start, in eV", "methods_and_checks": ["Plane-wave PAW DFT, with waves that fade out about a cutoff of 510 eV and end at 561, the one k-point (¼, ¼, ¼) and 0.01 eV of Gaussian smearing. A learned potential proposed each route, and r²SCAN and HSE06 each relaxed its ends and its elastic band, unless a member's note says otherwise. The other hybrids are single points on HSE06's path, and the other functionals on r²SCAN's. Each member has its own lowest route, so the partner atoms can differ, as well as what the series changes. A route has a start and an end. Each is this route's own local minimum, with the reactants or the products side by side, and their lowest form can lie well under it. Against 10 measured activation energies of H₂'s reaction with dangling bonds and of the H's loss, with zero-point terms, HSE06 was 0.35 eV off on average (16% of their size). That missed our marks, but beat predicting no change between like cases. The others' mean misses were: HISS 0.36 eV (17%), r²SCAN 0.39 eV (18%). At the Si and Ge of a channel, its barriers counted from H₂ in the gas were on average 0.33 eV too low (21%), and its energies to free an H atom 0.48 eV too high (18%). Some of the measured barriers count from H₂ dissolved in the oxide, which could move that first error by 0.1 eV (6%) either way. Those are all in Si, SiGe, SiC or SiO₂, and no other material's, passivant's or step's energy was checked."], "members": [{"member": "25%: a vacancy of O, with amorphous InGa₃Zn₂O₈", "note": "The two paths differ in whether Al156–H271 changes, so some of the functionals' spread may come from that.", "HSE06": 2.43, "HISS": 2.67, "r²SCAN": 2.49}, {"member": "50%: a vacancy of O, with amorphous InGaZnO₄", "note": "The two paths differ in whether Al154–Al156 changes, so some of the functionals' spread may come from that.", "HSE06": 2.34, "HISS": 2.58, "r²SCAN": 2.39}, {"member": "75%: a vacancy of O, with amorphous In₃GaZn₂O₈", "note": "In HSE06 an atom over 5 Å away moves by over 0.4 Å between the ends, so the energies may include a change in the stack itself. The two paths differ in whether Al156–H271 changes, so some of the functionals' spread may come from that.", "HSE06": 3.5, "HISS": 3.81, "r²SCAN": 3.47}], "agreement": {"margin": 0.05, "all methods": {"on_each_member's_sign": {"agree": 3, "disagree": 0}, "on_each_pair's_order": {"agree": 3, "disagree": 0}}, "HISS against HSE06": {"on_each_member's_sign": {"agree": 3, "disagree": 0}, "on_each_pair's_order": {"agree": 3, "disagree": 0}, "mean_difference": 0.263, "mean_absolute_difference_as_percent_of_the_mean_size": 9.6, "mean_absolute_difference_in_changes_between_members_as_percent_of_their_mean_size": 6.0}, "r²SCAN against HSE06": {"on_each_member's_sign": {"agree": 3, "disagree": 0}, "on_each_pair's_order": {"agree": 3, "disagree": 0}, "mean_difference": 0.0267, "mean_absolute_difference_as_percent_of_the_mean_size": 1.7, "mean_absolute_difference_in_changes_between_members_as_percent_of_their_mean_size": 7.8}}}, {"quantity": "the reverse barrier, in eV", "methods_and_checks": ["Plane-wave PAW DFT, with waves that fade out about a cutoff of 510 eV and end at 561, the one k-point (¼, ¼, ¼) and 0.01 eV of Gaussian smearing. A learned potential proposed each route, and r²SCAN and HSE06 each relaxed its ends and its elastic band, unless a member's note says otherwise. The other hybrids are single points on HSE06's path, and the other functionals on r²SCAN's. Each member has its own lowest route, so the partner atoms can differ, as well as what the series changes. A route has a start and an end. Each is this route's own local minimum, with the reactants or the products side by side, and their lowest form can lie well under it. Against 10 measured activation energies of H₂'s reaction with dangling bonds and of the H's loss, with zero-point terms, HSE06 was 0.35 eV off on average (16% of their size). That missed our marks, but beat predicting no change between like cases. The others' mean misses were: HISS 0.36 eV (17%), r²SCAN 0.39 eV (18%). At the Si and Ge of a channel, its barriers counted from H₂ in the gas were on average 0.33 eV too low (21%), and its energies to free an H atom 0.48 eV too high (18%). Some of the measured barriers count from H₂ dissolved in the oxide, which could move that first error by 0.1 eV (6%) either way. Those are all in Si, SiGe, SiC or SiO₂, and no other material's, passivant's or step's energy was checked."], "members": [{"member": "25%: a vacancy of O, with amorphous InGa₃Zn₂O₈", "note": "The two paths differ in whether Al156–H271 changes, so some of the functionals' spread may come from that.", "HSE06": 0.12, "HISS": 0.13, "r²SCAN": 0.05}, {"member": "50%: a vacancy of O, with amorphous InGaZnO₄", "note": "The two paths differ in whether Al154–Al156 changes, so some of the functionals' spread may come from that.", "HSE06": 0.69, "HISS": 0.72, "r²SCAN": 0.6}, {"member": "75%: a vacancy of O, with amorphous In₃GaZn₂O₈", "note": "In HSE06 an atom over 5 Å away moves by over 0.4 Å between the ends, so the energies may include a change in the stack itself. The two paths differ in whether Al156–H271 changes, so some of the functionals' spread may come from that.", "HSE06": 1.44, "HISS": 1.48, "r²SCAN": 1.29}], "agreement": {"margin": 0.05, "all methods": {"on_each_member's_sign": {"agree": 2, "disagree": 0, "too_close_to_tell": 1}, "on_each_pair's_order": {"agree": 3, "disagree": 0}}, "HISS against HSE06": {"on_each_member's_sign": {"agree": 3, "disagree": 0}, "on_each_pair's_order": {"agree": 3, "disagree": 0}, "mean_difference": 0.0267, "mean_absolute_difference_as_percent_of_the_mean_size": 3.6, "mean_absolute_difference_in_changes_between_members_as_percent_of_their_mean_size": 2.3}, "r²SCAN against HSE06": {"on_each_member's_sign": {"agree": 2, "disagree": 0, "too_close_to_tell": 1}, "on_each_pair's_order": {"agree": 3, "disagree": 0}, "mean_difference": -0.103, "mean_absolute_difference_as_percent_of_the_mean_size": 13.8, "mean_absolute_difference_in_changes_between_members_as_percent_of_their_mean_size": 6.1}}}, {"quantity": "the reaction energy, in eV", "methods_and_checks": ["Plane-wave PAW DFT, with waves that fade out about a cutoff of 510 eV and end at 561, the one k-point (¼, ¼, ¼) and 0.01 eV of Gaussian smearing. A learned potential proposed each route, and r²SCAN and HSE06 each relaxed its ends and its elastic band, unless a member's note says otherwise. The other hybrids are single points on HSE06's path, and the other functionals on r²SCAN's. Each member has its own lowest route, so the partner atoms can differ, as well as what the series changes. A route has a start and an end. Each is this route's own local minimum, with the reactants or the products side by side, and their lowest form can lie well under it. Against 10 measured activation energies of H₂'s reaction with dangling bonds and of the H's loss, with zero-point terms, HSE06 was 0.35 eV off on average (16% of their size). That missed our marks, but beat predicting no change between like cases. The others' mean misses were: HISS 0.36 eV (17%), r²SCAN 0.39 eV (18%). At the Si and Ge of a channel, its barriers counted from H₂ in the gas were on average 0.33 eV too low (21%), and its energies to free an H atom 0.48 eV too high (18%). Some of the measured barriers count from H₂ dissolved in the oxide, which could move that first error by 0.1 eV (6%) either way. Those are all in Si, SiGe, SiC or SiO₂, and no other material's, passivant's or step's energy was checked."], "members": [{"member": "25%: a vacancy of O, with amorphous InGa₃Zn₂O₈", "note": "The two paths differ in whether Al156–H271 changes, so some of the functionals' spread may come from that.", "HSE06": 2.31, "HISS": 2.54, "r²SCAN": 2.45}, {"member": "50%: a vacancy of O, with amorphous InGaZnO₄", "note": "The two paths differ in whether Al154–Al156 changes, so some of the functionals' spread may come from that.", "HSE06": 1.65, "HISS": 1.87, "r²SCAN": 1.8}, {"member": "75%: a vacancy of O, with amorphous In₃GaZn₂O₈", "note": "In HSE06 an atom over 5 Å away moves by over 0.4 Å between the ends, so the energies may include a change in the stack itself. The two paths differ in whether Al156–H271 changes, so some of the functionals' spread may come from that.", "HSE06": 2.05, "HISS": 2.32, "r²SCAN": 2.18}], "agreement": {"margin": 0.05, "all methods": {"on_each_member's_sign": {"agree": 3, "disagree": 0}, "on_each_pair's_order": {"agree": 3, "disagree": 0}}, "HISS against HSE06": {"on_each_member's_sign": {"agree": 3, "disagree": 0}, "on_each_pair's_order": {"agree": 3, "disagree": 0}, "mean_difference": 0.24, "mean_absolute_difference_as_percent_of_the_mean_size": 12.0, "mean_absolute_difference_in_changes_between_members_as_percent_of_their_mean_size": 7.6}, "r²SCAN against HSE06": {"on_each_member's_sign": {"agree": 3, "disagree": 0}, "on_each_pair's_order": {"agree": 3, "disagree": 0}, "mean_difference": 0.14, "mean_absolute_difference_as_percent_of_the_mean_size": 7.0, "mean_absolute_difference_in_changes_between_members_as_percent_of_their_mean_size": 3.0}}}]}